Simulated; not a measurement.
{"material": "amorphous SiO₂/largely crystalline HfO₂ with an oxide layer of 75% Al and 25% Sr", "family": "dipole layers between amorphous silica and largely crystalline hafnia", "design": {"dopant": "Al", "codopant": "Sr", "share": 25}, "added_cations_1e14_per_cm2": {"Al": 5.44, "Sr": 1.81}, "method": "Learned potentials made this structure. NEP89 quenched the two films, and PET-MAD relaxed them, and then, with every mass set to 25 u, melted the middle of the stack at 5000 K, held it at 3200 K for 4.5 ps, cooled it to 1400 K in 9 ps and then to 100 K, and relaxed it. r²SCAN at 500 eV (PAW, Γ point, dipole correction) then relaxed it for up to 12 steps, towards 0.12 eV/Å. Atoms tagged 0 stayed where the potentials put them, and those tagged 2 moved as one body. The undoped stacks' and crystalline oxides' values were calculated beforehand in the DFT code, with the same PAW files. A threshold shift is the vacuum step of a blank, which is the same stack with a layer of HfO₂, less this stack's.", "check_against_measurements": "This method missed its check: for six elements, differences between mean shifts were 0.32 V off, where 0.25 was allowed and predicting no change gives 0.44. That supports a large change's direction, and not its size. The other quantities are unchecked. Measured with Al alone, in other stacks: +40 mV for each 10¹⁴/cm² (Suarez-Segovia et al., IEEE Electron Device Letters), and +0.12 V for 0.56 nm of its oxide (Zheng et al., IEEE Transactions on Electron Devices, 2022). Measured with Sr alone, in other stacks: the most negative of five caps of unknown dose (Kirsch et al., Applied Physics Letters, 2008), whose shifts were 0.25 to 0.6 V in size (Sivasubramani et al., VLSI Symposium 2007).", "limits": "There is no silicon channel, gate metal or fixed charge, and the layer was put at the interface by hand. The potentials have no explicit long-range electrostatics. PET-MAD's energies favour large dipoles more than r²SCAN's do, so it probably exaggerates differences between layers. The slab's free faces can set its gap. The melt's height is fixed by an assumed volume for each oxide, which the added thickness mostly repeats.", "note": "This is one small glass. Its step scatters from glass to glass by 0.6 to 1.2 V, depending on the layer, so only the mean of many is a prediction. A state's shares are as the DFT code divides it among the atoms, and another division would give other shares.", "zero_of_the_shifts": "The blank only adds HfO₂ to HfO₂, which should shift nothing, yet its vacuum step lies 0.26 ± 0.05 V from that of the stack with no layer, for an unknown cause. So the zero of these shifts is unsure by about that much, and those from the blank were mostly more negative than the measured ones. This layer's mean shift is negative from the blank and positive from the stack with no layer, so the calculation doesn't show which way it moves a threshold.", "threshold_shift_of_all_cells_V": {"mean": -0.218, "standard_error": 0.081, "cells": 128, "mean_from_the_stack_with_no_layer": 0.046}, "r2SCAN": {"vacuum_step_hafnia_less_silica_eV": -0.87, "slab_gap_eV": 4.462, "highest_filled_state_shares": {"O": 0.94, "Si": 0.0, "Hf": 0.06, "Al": 0.0, "Sr": 0.0}, "lowest_empty_state_shares": {"O": 0.4, "Si": 0.0, "Hf": 0.6, "Al": 0.0, "Sr": 0.0}, "threshold_shift_V": -1.133, "largest_force_left_eV_per_angstrom": 0.024, "dopants": {"Al": {"effective_coordination_number": 4.19, "oxygen_bond_angstrom": 1.796, "share_of_its_oxygens_on_Si": 0.18, "share_of_its_oxygens_on_Hf": 0.82}, "Sr": {"effective_coordination_number": 5.53, "oxygen_bond_angstrom": 2.507, "share_of_its_oxygens_on_Si": 0.92, "share_of_its_oxygens_on_Hf": 0.17}}, "Si_O_Si_bridges": 43, "oxygens_on_one_Si": 10, "O_O_bonds": 0}, "structure_from_the_learned_potentials": {"cell_angstrom": [10.5, 10.5, 29.0], "elements": "O O Si O Si Si Si O O O O Si O O O O O O O Si O Si O Si O Si Si O O Si O Si O O O O O Si O O Si O Si Si O O Si O O O O Si Si O O O Si O Si O O O O O O O O Si O Si Si O Hf O O Hf O Hf O O Hf O Hf O O O O O Hf Hf O O Hf O O O O Hf O O Hf O O O O O O O Hf Hf O O O O Hf O Hf O Hf Hf O O Hf Hf Hf O O Hf O O Hf O Hf O O O O Hf O Hf O O O O O Al O O O Al O O Sr Sr O O O Al Al O O Al Al", "tags": "0111000110110110100101010110110110111100010001011111101100011000100111012211111112222121122112112121121111221221212222211222112122222111221121211111111111111111111", "positions_angstrom": [[1.367, 3.552, 9.108], [1.518, 4.689, 11.428], [6.96, 4.731, 9.637], [4.745, 4.362, 13.176], [2.68, 0.043, 7.313], [1.785, 3.06, 7.612], [7.221, 2.867, 5.996], [4.394, 9.475, 13.023], [8.845, 8.61, 10.782], [1.906, 1.447, 7.545], [6.729, 9.184, 11.918], [3.911, 8.016, 12.393], [5.672, 4.278, 8.7], [9.966, 9.276, 14.763], [5.02, 6.901, 12.57], [3.459, 10.0, 8.659], [2.776, 5.478, 14.609], [0.466, 3.497, 6.686], [2.461, 7.602, 8.638], [1.179, 2.539, 14.795], [6.526, 1.433, 5.595], [1.759, 6.698, 14.277], [8.234, 2.994, 7.349], [7.69, 9.745, 10.646], [9.153, 5.465, 6.619], [5.821, 5.477, 12.651], [7.717, 1.395, 12.606], [6.089, 9.77, 6.829], [8.665, 0.633, 13.639], [5.96, 9.88, 13.247], [8.081, 5.749, 8.937], [0.006, 8.651, 10.821], [10.316, 2.749, 11.081], [5.876, 3.805, 6.209], [10.376, 3.469, 14.81], [0.405, 7.059, 10.852], [6.366, 5.266, 11.107], [1.368, 3.207, 10.682], [10.291, 7.312, 7.932], [7.688, 7.738, 7.407], [4.943, 3.433, 7.52], [8.076, 2.954, 12.556], [8.811, 6.591, 7.74], [9.366, 3.856, 6.466], [3.839, 0.305, 6.165], [3.666, 8.385, 10.823], [5.399, 0.698, 6.562], [2.429, 2.136, 11.05], [9.374, 5.108, 11.689], [6.979, 5.72, 13.777], [2.588, 7.703, 13.253], [0.376, 5.748, 11.79], [8.95, 3.567, 11.316], [5.242, 8.067, 8.619], [7.928, 3.507, 10.07], [4.238, 3.392, 15.627], [3.756, 8.474, 9.19], [8.5, 3.417, 5.077], [6.584, 8.789, 7.997], [2.43, 3.032, 13.85], [0.465, 6.256, 13.342], [1.533, 9.385, 7.016], [3.312, 3.668, 7.31], [7.314, 9.8, 9.046], [6.185, 0.977, 13.02], [0.505, 9.265, 9.409], [5.182, 1.82, 7.752], [9.849, 0.366, 14.699], [8.009, 0.752, 11.118], [3.597, 4.106, 14.309], [1.046, 8.33, 8.195], [0.435, 9.435, 12.095], [8.481, 9.647, 22.389], [4.983, 0.582, 23.916], [5.967, 8.861, 17.783], [8.866, 3.074, 16.097], [1.446, 9.414, 20.304], [4.931, 5.363, 18.222], [8.562, 9.462, 19.964], [5.076, 9.355, 20.248], [10.118, 2.909, 19.772], [10.228, 5.515, 22.107], [1.476, 4.396, 22.393], [3.231, 0.259, 22.104], [3.229, 5.506, 22.098], [8.536, 1.602, 20.249], [10.231, 0.264, 22.096], [6.863, 0.859, 18.424], [10.035, 8.242, 16.519], [6.73, 6.982, 23.489], [1.478, 0.581, 23.917], [2.989, 6.188, 18.408], [4.895, 0.031, 18.535], [1.476, 3.023, 23.867], [7.119, 2.643, 15.4], [8.3, 4.978, 16.53], [4.975, 3.024, 23.871], [8.628, 5.473, 18.58], [3.228, 2.98, 21.911], [8.414, 9.465, 17.086], [6.832, 2.564, 19.697], [8.478, 5.835, 23.923], [3.115, 9.295, 18.375], [1.632, 3.936, 20.255], [1.284, 6.8, 20.032], [0.328, 1.186, 19.067], [10.229, 8.238, 21.91], [6.729, 8.236, 21.906], [6.653, 7.919, 19.708], [10.23, 6.985, 23.495], [4.98, 5.833, 23.912], [4.916, 6.861, 19.828], [10.231, 2.988, 21.909], [8.378, 4.181, 20.186], [3.231, 6.98, 23.486], [3.23, 8.232, 21.902], [10.231, 1.731, 23.491], [6.731, 0.263, 22.099], [6.731, 1.729, 23.494], [3.485, 2.816, 19.895], [6.117, 3.553, 17.953], [8.481, 0.581, 23.917], [1.48, 9.646, 22.388], [3.23, 1.729, 23.495], [10.18, 8.101, 19.801], [4.987, 4.156, 20.222], [8.479, 8.276, 23.862], [3.135, 7.839, 19.76], [4.979, 8.274, 23.86], [8.482, 3.023, 23.864], [4.979, 4.392, 22.392], [6.731, 5.511, 22.101], [8.48, 4.398, 22.394], [0.736, 1.073, 14.145], [3.395, 3.746, 18.105], [9.879, 6.974, 18.041], [1.482, 8.275, 23.861], [4.981, 9.646, 22.388], [5.05, 1.543, 19.998], [8.879, 0.448, 18.444], [1.482, 5.834, 23.918], [8.801, 2.661, 18.067], [6.725, 2.984, 21.913], [5.459, 5.791, 16.328], [8.52, 6.919, 20.126], [6.984, 8.823, 16.315], [0.279, 9.39, 18.028], [6.811, 6.293, 18.449], [1.114, 7.332, 15.592], [1.634, 10.408, 18.798], [7.96, 7.421, 15.72], [4.707, 1.31, 16.853], [2.278, 0.35, 12.376], [8.607, 7.744, 13.295], [1.712, 2.234, 16.266], [9.535, 1.07, 16.126], [6.477, 9.332, 14.661], [1.555, 5.32, 19.033], [5.742, 2.704, 16.41], [0.048, 4.541, 18.489], [2.878, 1.256, 18.613], [7.043, 5.874, 15.612], [3.225, 2.33, 17.03]]}, "structure_after_r2SCAN": {"cell_angstrom": [10.5, 10.5, 29.0], "elements": "O O Si O Si Si Si O O O O Si O O O O O O O Si O Si O Si O Si Si O O Si O Si O O O O O Si O O Si O Si Si O O Si O O O O Si Si O O O Si O Si O O O O O O O O Si O Si Si O Hf O O Hf O Hf O O Hf O Hf O O O O O Hf Hf O O Hf O O O O Hf O O Hf O O O O O O O Hf Hf O O O O Hf O Hf O Hf Hf O O Hf Hf Hf O O Hf O O Hf O Hf O O O O Hf O Hf O O O O O Al O O O Al O O Sr Sr O O O Al Al O O Al Al", "tags": "0111000110110110100101010110110110111100010001011111101100011000100111012211111112222121122112112121121111221221212222211222112122222111221121211111111111111111111", "positions_angstrom": [[1.367, 3.552, 9.108], [1.594, 4.691, 11.391], [7.002, 4.692, 9.607], [4.864, 4.309, 13.013], [2.68, 0.043, 7.313], [1.785, 3.06, 7.612], [7.221, 2.867, 5.996], [4.483, 9.413, 13.043], [8.915, 8.68, 10.807], [1.906, 1.447, 7.545], [6.745, 9.175, 11.839], [4.016, 7.972, 12.367], [5.672, 4.278, 8.7], [10.124, 9.153, 14.576], [5.161, 6.89, 12.503], [3.459, 10.0, 8.659], [2.892, 5.311, 14.502], [0.466, 3.497, 6.686], [2.461, 7.602, 8.638], [1.401, 2.382, 14.64], [6.526, 1.433, 5.595], [1.911, 6.567, 14.209], [8.234, 2.994, 7.349], [7.726, 9.77, 10.626], [9.153, 5.465, 6.619], [5.93, 5.451, 12.575], [7.787, 1.375, 12.594], [6.089, 9.77, 6.829], [8.811, 0.54, 13.491], [6.052, 9.831, 13.213], [8.081, 5.749, 8.937], [0.071, 8.669, 10.84], [10.4, 2.722, 11.086], [5.876, 3.805, 6.209], [10.642, 3.368, 14.68], [0.409, 7.063, 10.877], [6.443, 5.265, 11.039], [1.439, 3.203, 10.673], [10.291, 7.312, 7.932], [7.688, 7.738, 7.407], [4.943, 3.433, 7.52], [8.153, 2.933, 12.529], [8.811, 6.591, 7.74], [9.366, 3.856, 6.466], [3.839, 0.305, 6.165], [3.71, 8.413, 10.819], [5.399, 0.698, 6.562], [2.56, 2.165, 10.943], [9.443, 5.078, 11.653], [7.115, 5.658, 13.665], [2.702, 7.564, 13.168], [0.439, 5.724, 11.777], [9.023, 3.537, 11.286], [5.242, 8.067, 8.619], [7.998, 3.485, 10.033], [4.466, 3.254, 15.431], [3.756, 8.474, 9.19], [8.5, 3.417, 5.077], [6.584, 8.789, 7.997], [2.64, 2.874, 13.68], [0.557, 6.178, 13.339], [1.533, 9.385, 7.016], [3.312, 3.668, 7.31], [7.314, 9.8, 9.046], [6.268, 0.934, 13.038], [0.505, 9.265, 9.409], [5.182, 1.82, 7.752], [10.033, 0.244, 14.503], [8.002, 0.787, 11.068], [3.76, 3.981, 14.161], [1.046, 8.33, 8.195], [0.608, 9.456, 12.059], [8.784, 9.549, 22.171], [5.286, 0.485, 23.698], [6.221, 8.74, 17.632], [9.102, 2.975, 15.923], [1.747, 9.316, 20.081], [5.198, 5.252, 18.06], [8.864, 9.364, 19.772], [5.356, 9.252, 20.045], [10.421, 2.813, 19.56], [10.531, 5.417, 21.889], [1.779, 4.298, 22.175], [3.534, 0.161, 21.886], [3.532, 5.409, 21.88], [8.841, 1.507, 20.044], [10.534, 0.166, 21.878], [7.151, 0.756, 18.235], [10.265, 8.161, 16.35], [7.033, 6.885, 23.271], [1.781, 0.483, 23.699], [3.277, 6.088, 18.208], [5.182, -0.062, 18.353], [1.779, 2.926, 23.649], [7.368, 2.528, 15.197], [8.543, 4.873, 16.338], [5.278, 2.927, 23.653], [8.905, 5.383, 18.392], [3.531, 2.883, 21.693], [8.649, 9.362, 16.924], [7.126, 2.457, 19.495], [8.78, 5.737, 23.705], [3.398, 9.193, 18.152], [1.927, 3.84, 20.031], [1.568, 6.699, 19.814], [0.633, 1.096, 18.854], [10.532, 8.14, 21.692], [7.032, 8.138, 21.688], [6.934, 7.806, 19.519], [10.533, 6.887, 23.277], [5.283, 5.736, 23.694], [5.197, 6.755, 19.646], [10.534, 2.89, 21.691], [8.674, 4.078, 19.976], [3.533, 6.882, 23.268], [3.533, 8.135, 21.684], [10.534, 1.634, 23.273], [7.034, 0.166, 21.881], [7.034, 1.632, 23.276], [3.778, 2.711, 19.691], [6.398, 3.434, 17.744], [8.784, 0.484, 23.699], [1.782, 9.549, 22.17], [3.533, 1.632, 23.277], [10.471, 8.004, 19.599], [5.281, 4.048, 20.002], [8.782, 8.179, 23.644], [3.423, 7.744, 19.546], [5.282, 8.177, 23.642], [8.785, 2.925, 23.646], [5.282, 4.294, 22.174], [7.034, 5.413, 21.883], [8.783, 4.301, 22.176], [0.911, 0.959, 13.947], [3.67, 3.624, 17.894], [10.131, 6.888, 17.848], [1.785, 8.177, 23.643], [5.284, 9.548, 22.17], [5.339, 1.442, 19.802], [9.164, 0.349, 18.253], [1.785, 5.736, 23.7], [9.086, 2.564, 17.874], [7.028, 2.887, 21.695], [5.669, 5.658, 16.157], [8.812, 6.812, 19.932], [7.222, 8.713, 16.18], [0.547, 9.308, 17.822], [7.085, 6.188, 18.249], [1.379, 7.248, 15.536], [1.92, 10.308, 18.578], [8.169, 7.312, 15.578], [4.986, 1.197, 16.657], [2.493, 0.324, 12.196], [8.662, 7.655, 13.183], [1.979, 2.014, 16.079], [9.761, 0.96, 15.935], [6.661, 9.22, 14.554], [1.839, 5.223, 18.814], [5.992, 2.603, 16.21], [0.329, 4.455, 18.271], [3.17, 1.143, 18.429], [7.257, 5.769, 15.485], [3.49, 2.196, 16.837]]}, "run_times": ["melt and quench of 2 cells with the learned potential PET-MAD, 64 runs (163 atoms): 3,071 to 5,896 s each on 4 vCPUs (AMD EPYC, Intel Xeon).", "r²SCAN relaxation, 128 runs (163 atoms): 116 to 960 s each on 16 vCPUs (AMD EPYC, Intel Xeon).", "HSE06 single point, 4 runs (163 atoms): 497 to 855 s each on 16 vCPUs (AMD EPYC, Intel Xeon)."]}